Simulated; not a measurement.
{"formula": "In7GaO12", "space_group": "C2/c", "property": "Seebeck coefficient against doping and temperature", "of": {"carriers": "holes"}, "method": {"name": "Boltzmann equation at a constant relaxation time, on HSE06's bands with spin–orbit coupling, as our own script fitted them to its levels and r²SCAN's", "program": "The DFT code and BoltzTraP2 26.3.1"}, "notes": ["BoltzTraP2 interpolated the bands from 136 k-points that symmetry leaves distinct, and misses further points near the edges by about 3 meV.", "Each mass is that of one parabolic band with as many holes and the same conductivity or Seebeck coefficient.", "The values without an axis are for grains of all orientations side by side. In so low a symmetry the axes are the conductivity's principal ones, which are found anew at each doping and temperature.", "While one sign of carrier conducts, the coefficient depends on how the relaxation time changes with energy, and not on its length. The second set of values has scattering in proportion to the density of states, which in doped crystals missed measurements by more, nearly always falling short, and sometimes had the wrong sign.", "Doping only moves the Fermi level in the static crystal's bands, which is crude at 10²¹ per cm³. Phonon drag and polarons are left out, and whether the crystal can be so doped or so heated isn't calculated.", "The remaining notes are on the crystal's structure and ground state.", "The gap of an oxide of Zn, Cd, In or tetravalent Sn in r²SCAN is often half the real one."], "caution": "Some of these results are doubtful; see the notes after them.", "values": {"net_doping_per_cm3": [1e+18, 1e+19, 1e+20, 1e+21], "seebeck_coefficient_microvolt_per_K": {"300 K": [769, 571, 374, 184], "600 K": [843, 645, 447, 250], "900 K": [877, 679, 481, 282]}, "seebeck_coefficient_with_scattering_by_density_of_states_microvolt_per_K": {"300 K": [700, 502, 306, 129], "600 K": [803, 604, 407, 215], "900 K": [855, 656, 458, 263]}, "seebeck_coefficient_by_axis_microvolt_per_K": {"best conducting": {"300 K": [765, 567, 369, 178], "600 K": [837, 639, 441, 244], "900 K": [872, 673, 475, 277]}, "second": {"300 K": [771, 573, 375, 184], "600 K": [839, 640, 442, 245], "900 K": [871, 672, 474, 276]}, "third": {"300 K": [774, 576, 379, 195], "600 K": [860, 661, 463, 268], "900 K": [893, 695, 496, 298]}}, "conductivity_over_relaxation_time_1e18_per_ohm_m_s": {"300 K": [0.0045, 0.045, 0.45, 4.0], "600 K": [0.0029, 0.029, 0.29, 2.7], "900 K": [0.0022, 0.022, 0.22, 2.1]}, "conductivity_over_relaxation_time_by_axis_1e18_per_ohm_m_s": {"best conducting": {"300 K": [0.0057, 0.057, 0.57, 5.0], "600 K": [0.0036, 0.035, 0.35, 3.3], "900 K": [0.0026, 0.026, 0.26, 2.5]}, "second": {"300 K": [0.0047, 0.047, 0.46, 4.2], "600 K": [0.003, 0.03, 0.3, 2.8], "900 K": [0.0022, 0.022, 0.22, 2.1]}, "third": {"300 K": [0.0031, 0.031, 0.31, 2.8], "600 K": [0.0022, 0.022, 0.22, 2.1], "900 K": [0.0018, 0.018, 0.18, 1.8]}}, "fermi_level_below_the_valence_band_top_eV": {"300 K": [-0.17, -0.11, -0.05, 0.02], "600 K": [-0.41, -0.29, -0.17, -0.04], "900 K": [-0.66, -0.48, -0.3, -0.12]}, "conductivity_mass_in_electron_masses": {"300 K": [6.2, 6.2, 6.3, 7.1], "600 K": [9.7, 9.7, 9.7, 10], "900 K": [13, 13, 13, 13]}, "seebeck_mass_in_electron_masses": {"300 K": [8.5, 8.5, 8.5, 8.4], "600 K": [7.5, 7.5, 7.5, 7.3], "900 K": [6.5, 6.5, 6.5, 6.4]}, "highest_power_factor_over_relaxation_time_1e10_W_per_m_K2_s": {"300 K": 14, "600 K": 17, "900 K": 17}, "doping_at_that_power_factor_per_cm3": {"300 K": 1e+21, "600 K": 1e+21, "900 K": 1e+21}, "seebeck_coefficient_at_that_power_factor_microvolt_per_K": {"300 K": 184, "600 K": 250, "900 K": 282}, "gap_of_these_bands_eV": 2.66}, "structure": {"cell": {"a": 14.171, "b": 10.045, "c": 10.043, "beta": 134.84}, "sites": [["In", "4a", 0, 0, 0], ["In", "4e", 0, 0.2204, 0.25], ["In", "4e", 0, 0.7093, 0.25], ["In", "8f", 0.2148, 0.2512, 0.7178], ["In", "8f", 0.2446, 0.4973, 0.5299], ["Ga", "4b", 0, 0.5, 0], ["O", "8f", 0.0841, 0.3729, 0.4545], ["O", "8f", 0.098, 0.1341, 0.7419], ["O", "8f", 0.1269, 0.3665, 0.0392], ["O", "8f", 0.1336, 0.4155, 0.7617], ["O", "8f", 0.1346, 0.1396, 0.2293], ["O", "8f", 0.1398, 0.0983, 0.5065]], "relaxed_in": "r²SCAN", "starting_structure": "an ordered model of a disordered alloy, made by putting other elements into a structure from the Materials Project or the Crystallography Open Database and relaxing it with the learned potential PET-OMat"}, "ground_state": {"method": "r²SCAN", "program": "dft", "energy_above_hull_meV_per_atom": 19, "magnetic_order": "none"}, "notes_on_the_results": {"notes": ["The holes are so heavy that they may hop rather than move in bands, which the calculation assumes.", "The bands are r²SCAN's, corrected by a fit to HSE06's own levels at 36 k-points. Near the edges the fit misses a point that is left out of it by about 2 meV, on average.", "The bands have a gap of 2.66 eV, against a gap of 1.71 eV in r²SCAN with spin–orbit coupling.", "Within 0.3 eV of their top, the valence bands have maxima at a point near k = (0.1, 0, 0.22) (2 valleys), at the zone-boundary point k = (0.5, 0.5, 0) (2 valleys, 0.07 eV lower), at a point near k = (0.05, 0.12, −0.18) (one valley, 0.07 eV lower), at the zone-boundary point k = (1, 0, 0) (one valley, 0.08 eV lower) and further off at other points. Here k is in the reciprocal axes of the conventional cell. Valleys with a barrier of under 15 meV between them count as one.", "The highest power factor is sought among the dopings of 10¹⁷ to 10²¹ per cm³ that give the coefficient the carriers' own sign, and leave the Fermi level within 0.5 eV of the gap. At 300, 600 and 900 K it is still rising at one of those limits."], "on_the_method": {"known_error": "In our only tests with gaps over 1 eV in r²SCAN, on three oxides and TiCoSb, whose gaps reach 2.2 eV, it fell short of all 14 measured coefficients, typically by a third."}}, "run_times": {"this_property": ["r²SCAN+SOC single point with band energies, 6 runs (40 atoms, 24 k-points): from 27 s (bands at 6 k-points) to 83 s (bands at 38 k-points) on 16 vCPUs (AMD EPYC), summing to 5.9 min.", "Gaussian-process model of a hybrid's correction to the bands, 3 runs: 2 s each on 4 vCPUs (AMD EPYC), summing to 6 s.", "HSE06+SOC single point with band energies, 5 runs (40 atoms, 2×2×2 k-mesh, bands at 6 k-points, light settings): 2.8 to 3.8 min each on 32 vCPUs (AMD EPYC), summing to 16 min.", "BoltzTraP2, band interpolation and Boltzmann transport (40 atoms, 25 bands, 136 irreducible k-points): 8 s on 4 vCPUs (AMD EPYC).", "BoltzTraP2, band interpolation and search for valleys (40 atoms, 25 bands, 136 irreducible k-points): 3 s on 4 vCPUs (AMD EPYC).", "Together these used 10 vCPU-hours."]}}